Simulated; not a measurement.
{"formula": "Cs2Sr2PuO6", "space_group": "C2/m", "property": "refractive index and optical absorption", "method": {"name": "r²SCAN by independent particles, moved to HSE06's gap, without excitons, local fields, phonons or spin–orbit coupling", "program": "dft", "known_error": "We have no test on magnets, and in our tests on 54 other crystals with direct gaps over 1.2 eV, it missed the refractive index measured below the gap by 3% on average."}, "notes": ["Spin–orbit coupling, which is left out, splits a partly filled f shell, and may change the gap and this spectrum markedly.", "The onsets share the error of HSE06's gap. We have no test on such magnets, and in our tests on four magnetic dioxides of actinides HSE06 missed the measured gap by 0.3 eV on average.", "Coordinates of k are in the reciprocal axes of the conventional cell.", "The remaining notes are on the crystal's structure and ground state.", "A partly filled 5f shell has several states in r²SCAN, and a calculation can end in one that is up to 0.1 eV per atom above the lowest, with another gap and another ranking of the magnetic orders.", "r²SCAN puts the filled 5f levels of plutonium too high and the empty ones too low, so the real gap may be much wider than r²SCAN's, as it was by 1.5 to 2 eV in our tests of three dioxides.", "r²SCAN can choose the wrong magnetic order, or give one to a crystal that really has none."], "caution": "Some of these results are doubtful; see the notes after them.", "structure": {"cell": {"a": 6.342, "b": 10.727, "c": 7.212, "beta": 106.9}, "sites": [["Cs", "4g", 0, 0.1701, 0], ["Sr", "4h", 0, 0.3367, 0.5], ["Pu", "2c", 0, 0, 0.5], ["O", "4i", 0.2206, 0, 0.3332], ["O", "8j", 0.1904, 0.1435, 0.6596]], "relaxed_in": "r²SCAN", "starting_structure": "a calculated one from the Alexandria database"}, "values": {"refractive_index_at_long_wavelengths": 1.83, "electronic_permittivity": 3.35, "refractive_index_at_589_nm": 1.88, "refractive_index_at_589_nm_by_polarisation": {"at 10° from c": 1.83, "at 28° from a": 1.89, "at 27° from b": 1.91}, "birefringence_at_long_wavelengths": 0.069, "birefringence_at_589_nm": 0.082, "abbe_number": null, "onset_of_direct_absorption_at_1_per_μm_eV": 2.71, "onset_above_band_gap_eV": 0.04, "onset_of_direct_absorption_at_10_per_μm_eV": 4.16, "direct_absorption_at_589_nm_per_μm": 0, "efficiency_of_an_ideal_solar_cell_0.5_μm_thick_by_direct_absorption_percent": 3.2}, "ground_state": {"method": "r²SCAN", "program": "dft", "energy_above_hull_meV_per_atom": 27, "magnetic_order": "ferromagnetic", "kind_of_order_is_decided_in_this_method": false}, "notes_on_the_results": {"notes": ["Every transition is moved up by 1.71 eV, which makes the least direct gap 2.71 eV, as in HSE06. The band gap in HSE06 is 2.67 eV, and without phonons nothing is absorbed between the two.", "The transition across r²SCAN's least direct gap, at the zone-boundary point k = (0, 1, 0), is forbidden or nearly so: its Kane energy 2|p|²/m is under 0.01 eV. No transition at that point up to 3.0 eV higher has a mean Kane energy of 1 eV.", "The polarisations' onsets lie close together: their spread, from where one reaches 1 per μm to where all do, is 0.03 eV.", "Up to 10 eV, the mean ε₂, smoothed by 0.1 eV, has 5 peaks, of which the lowest in energy and the most prominent are 1.1 at 4.6 eV, 1.5 at 5.2 eV, 3.9 at 7.0 eV and 2.4 at 8.3 eV.", "The mean index rises by 0.0482 from 656 to 486 nm, for an Abbe number of 18.2, which doesn't count, since the crystal absorbs at or near those wavelengths.", "Sunlight (AM1.5G) offers 4.3 mA/cm² above the band gap of 2.67 eV, of which a film 500 nm thick on a mirror, with no reflection at its front, absorbs 1.5. With only the radiative loss of a perfect absorber with that gap, a film's efficiency would be 3.2%. That is as uncertain as the absorption near the edge.", "The shift exceeds the gap that it corrects, so the strength of the absorption near the edge is uncertain. Where that absorption is strong, the index is uncertain too, even at long wavelengths. In a magnet one shift for all transitions is crude, and those within an ion's own shell, which colour many such crystals, are missing. Its magnetic order, with its orbitals, has less symmetry than the given structure, and so adds to any difference between polarisations. Domains, or warmth, would average that part out. With Pu, spin–orbit coupling could lower the edge by anything from almost nothing to about 1.2 eV, and no value from this spectrum is corrected for that. If p, d or f levels of Pu form a band edge, spin–orbit coupling mixes them, which can brighten a weak or forbidden transition, though not one that parity forbids. r²SCAN misplaces the f levels of Pu, so the transitions from or to them are unreliable.", "The remaining notes are on the crystal's structure and ground state.", "The ground state's moments on plutonium are the spins alone, without the orbital moments that spin–orbit coupling brings. The real moments on plutonium, and their order, may be quite different, or they may vanish.", "The magnetic order is undecided, since the lowest states are too close to rank with confidence.", "The gap depends on the order: in r²SCAN and on the same k-points, another state, with opposed spins and no net moment, has a gap that is 0.08 eV wider.", "A distortion to a lower symmetry shifts atoms by up to 0.01 Å, which is averaged out in the structure that is given."]}, "run_times": {"this_property": ["HSE06 single point with band energies, 2 runs (11 atoms, 48 k-points, bands at 5 k-points, spin-polarised): 10 to 11 min each on 16 vCPUs (Intel Xeon).", "PBEsol+U single point, 2 runs (11 atoms, 18 k-points, spin-polarised): 16 to 27 s each on 4 vCPUs (Intel Xeon).", "PBEsol+U single point (11 atoms, 18 k-points, spin-polarised): 45 s on 16 vCPUs (Intel Xeon).", "PBEsol+U search for the lowest filling of the orbitals (11 atoms, 18 k-points, spin-polarised, light settings): 64 s on 4 vCPUs (Intel Xeon).", "r²SCAN single point with independent-particle optics, 2 runs (11 atoms, 180 k-points, spin-polarised): 92 s (1 k-point for the optics, 39 empty bands) and 6.5 min (67 empty bands, k·p interpolation between the k-points) on 16 vCPUs.", "Together these used 8.1 vCPU-hours."]}}